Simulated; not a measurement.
{"formula": "Sr2PtAgIn4", "space_group": "Amm2", "property": "Bader charges", "method": {"name": "r²SCAN, with Bader's analysis of the density", "program": "our DFT code", "known_error": "In our tests on over 100 crystals, our DFT code's and VASP's mean charges of an element differed by 0.01 e in the median, and by about 0.3 e at most, in perchlorates, where our DFT code's match a calculation with all the electrons."}, "notes": ["Sites are numbered by element in the order of the structure's list, and are given only where an element's atoms differ by 0.05 e or more.", "A Bader charge is not an oxidation state: in a salt it's usually smaller, and in an alloy it also counts how the atoms share the space.", "Our own script averages the atoms' charges, and gives any maximum of the density on a bond between two like atoms of a non-metal or metalloid to those atoms.", "Electrons between the atoms, as in an electride, count as an atom's unless the density has a maximum there.", "The values leave out spin–orbit coupling."], "values": {"mean_charges_e": {"Sr": 1.36, "Pt": -1.47, "Ag": -0.85, "In": -0.1}, "charges_of_unlike_sites_e": {"In1": -0.04, "In2": -0.16}, "mean_basin_volumes_Å3": {"Sr": 20.0, "Pt": 28.5, "Ag": 25.1, "In": 27.3}}, "structure": {"cell": {"a": 7.861, "b": 4.597, "c": 11.215}, "sites": [["Sr", "2a", 0, 0, 0], ["Sr", "2b", 0.5, 0, 0.1278], ["Pt", "2a", 0, 0, 0.2797], ["Ag", "2b", 0.5, 0, 0.8444], ["In", "4c", 0.1907, 0, 0.7125], ["In", "4c", 0.2985, 0, 0.415]], "relaxed_in": "r²SCAN", "starting_structure": "a calculated one from the Open Quantum Materials Database"}, "ground_state": {"method": "r²SCAN", "program": "our DFT code", "energy_above_hull_meV_per_atom": 26, "magnetic_order": "none"}, "run_times": {"this_property": ["Our DFT code, r²SCAN single point with Bader charges (8 atoms, 480 k-points): 52 s on 4 vCPUs (AMD EPYC)."]}}